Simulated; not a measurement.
{"formula": "LiGaMo2O8", "space_group": "P-1", "property": "spin–orbit splittings at the band edges", "method": {"name": "r²SCAN with spin–orbit coupling", "program": "dft", "known_error": "In our tests on 11 semiconductors with no atom heavier than tellurium, r²SCAN's split-off energies were typically 5% under the measured ones (in Carrier and Wei, arXiv:cond-mat/0403409), while its gaps are usually too narrow, and its spin splittings have had only one test against measurement (Sakano et al., arXiv:1205.3005)."}, "notes": ["The bands, and so the gap, were made self-consistent with spin–orbit coupling, with no atom moved.", "The crystal has an inversion, which with time reversal keeps every level twofold, so no band's spins are split.", "Coordinates of k are in the reciprocal axes of the conventional cell.", "The remaining notes are on the crystal's structure and ground state.", "In a wide-gap oxide of Ti, V, Nb, Ta, Mo or W, the gap in r²SCAN is typically 0 to 15% below the measured edge of absorption, by our tests."], "values": {"r²SCAN_gap_without_the_coupling_eV": 3.95, "r²SCAN_gap_with_the_coupling_eV": 3.95, "valence_top_at": "near k = (0.33, 0.42, −0.58)", "conduction_bottom_at": "near k = (0.08, 0.25, 0.08)", "valence_spin_splitting_meV": 0, "valence_spin_splitting_coefficient_α_eV_Å": 0, "conduction_spin_splitting_meV": 0, "conduction_spin_splitting_coefficient_α_eV_Å": 0}, "structure": {"cell": {"a": 6.719, "b": 7.09, "c": 7.309, "alpha": 91.03, "beta": 110.51, "gamma": 105.15}, "sites": [["Li", "2i", 0.229, 0.0518, 0.2496], ["Ga", "2i", 0.4048, 0.5998, 0.8199], ["Mo", "2i", 0.1774, 0.5334, 0.2842], ["Mo", "2i", 0.3314, 0.0755, 0.7872], ["O", "2i", 0.0914, 0.9822, 0.8299], ["O", "2i", 0.1146, 0.5518, 0.8465], ["O", "2i", 0.2412, 0.5396, 0.5404], ["O", "2i", 0.2525, 0.0753, 0.5381], ["O", "2i", 0.2807, 0.773, 0.2411], ["O", "2i", 0.3119, 0.3679, 0.2252], ["O", "2i", 0.422, 0.3414, 0.8887], ["O", "2i", 0.4812, 0.8837, 0.8462]], "relaxed_in": "r²SCAN", "starting_structure": "a measured one from the Crystallography Open Database"}, "ground_state": {"method": "r²SCAN", "program": "dft", "energy_above_hull_meV_per_atom": 0, "magnetic_order": "none"}, "notes_on_the_results": {"notes": ["Without the coupling, neither edge is a threefold level that lies clear of the other bands, so no split-off energy is given."]}, "run_times": {"this_property": ["r²SCAN+SOC single point with band energies (24 atoms, 36 k-points, with a search for the band edges over many further k-points): 29 s on 16 vCPUs (AMD EPYC)."]}}